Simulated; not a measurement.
{"formula": "Bi2MgNiO6", "space_group": "P2_1/c", "property": "plasma frequency and Fermi velocity", "method": {"name": "r²SCAN+U (U = 2.4 eV on Ni)", "program": "The DFT code and BoltzTraP2 26.3.1", "known_error": "In our tests on 28 metals, its plasma frequencies missed the measured ones by 13% in the median and were mostly too high, most of all in the magnets Fe and FeSn, at 1.7 and 2.6 times the measured."}, "notes": ["BoltzTraP2 interpolated the bands from 1154 irreducible k-points. The sums over the Fermi surface are at 300 K, without spin–orbit coupling. The plasma frequency is Drude's, unscreened. All electrons are taken to have one mean free path λ, which isn't calculated. Correlations that make electrons heavier are left out.", "These figures depend on the U, and this method can leave a real Mott insulator metallic.", "These are the figures of the magnetic order that is given, and can change much with that order.", "The remaining notes are on the crystal's structure and ground state.", "r²SCAN+U can choose the wrong magnetic order, or give one to a crystal that really has none."], "caution": "Some of these results are doubtful; see the notes after them.", "structure": {"cell": {"a": 5.342, "b": 5.672, "c": 9.393, "beta": 124.1}, "sites": [["Bi", "4e", 0.2202, 0.0576, 0.7353], ["Mg", "2a", 0, 0, 0], ["Ni", "2d", 0.5, 0, 0.5], ["O", "4e", 0.1272, 0.1797, 0.4527], ["O", "4e", 0.2372, 0.6944, 0.4229], ["O", "4e", 0.3844, 0.061, 0.2537]], "relaxed_in": "r²SCAN+U (U = 2.4 eV on Ni)", "starting_structure": "a calculated one from the Alexandria database"}, "values": {"plasma_frequency_eV": 0.34, "rms_fermi_velocity_1e5_m_per_s": 1.21, "resistivity_times_mean_free_path_1e-16_ohm_m2": 593, "lowest_plasma_frequency_eV": 0.29, "highest_plasma_frequency_eV": 0.37, "resistivity_times_mean_free_path_along_best_axis_1e-16_ohm_m2": 539, "resistivity_times_mean_free_path_along_worst_axis_1e-16_ohm_m2": 670}, "ground_state": {"method": "r²SCAN+U", "program": "dft", "energy_above_hull_meV_per_atom": 78, "magnetic_order": "antiferromagnetic"}, "notes_on_the_results": {"notes": ["The plasma frequency is 0.37 eV along b, 0.35 at 7° from the normal to the ab plane and 0.29 at 7° from a, with a root mean square of 0.34. On their own k-mesh, these sums have 0.036 states per eV and atom at the Fermi level.", "The resistivity times λ is 539 × 10⁻¹⁶ Ω m² along b, 584 at 23° from [101] and 670 at 13° from [10−1], with a harmonic mean of 593.", "In this method it has few carriers, whose number rests on a slight overlap of the bands, so these figures are only rough.", "The remaining notes are on the crystal's structure and ground state.", "The crystal comes out as a metal with its U, which suits insulators: a U favours moments, and an order of charges or orbitals that would open a gap can be missed."]}, "run_times": {"this_property": ["r²SCAN+U single point with band energies, 6 runs (20 atoms, 378 k-points, spin-polarised): from 92 s (bands at 320 k-points) to 2.4 min (bands at 577 k-points) on 16 vCPUs (AMD EPYC), summing to 11 min.", "BoltzTraP2, band interpolation and Boltzmann transport, 3 runs (20 atoms, 8 bands): from 3 s (146 irreducible k-points) to 6 s (1,154 irreducible k-points) on 4 vCPUs (AMD EPYC), summing to 12 s.", "Together these used 2.8 vCPU-hours."]}}